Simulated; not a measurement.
{"formula": "ZnAl2S4", "space_group": "Fd-3m", "property": "point defect", "of": {"defect": "Al on Zn's site"}, "method": {"name": "r²SCAN supercell at one k-point, searched from several starting structures in PBEsol, corrected for its size, and set against HSE06's band edges", "program": "VASP 6.6.1, with our DFT code for the band edges and the permittivity, and pydefect 0.10.1 for the correction", "known_error": "This sort of defect wasn't checked systematically, but donors' levels deeper than 0.1 eV were 0.4 eV from measured ones on average, and anion vacancies' 0.6 eV; formation energies were 0.5 eV off for Schottky and Frenkel pairs, nearly all in halides, and a like calculation of neutral oxygen vacancies was 0.8 eV off."}, "notes": ["Charges from +1 to −1 were calculated, in a supercell of 56 atoms whose images lie 10.0 Å apart. There, at one mean-value k-point, away from Γ, VASP relaxed ten defect structures with PBEsol, and then, with r²SCAN, the best at each charge that the defect held. A relaxation stops, often at its first step in the second functional, once it is predicted to gain under 4 meV more in the first or 8 meV in the second, and that gain is counted. One that runs out of steps may have up to 50 meV left. The size correction (after Kumagai and Oba) uses a static permittivity of 10.6.", "The remaining notes are on the crystal's structure and ground state.", "The gap in r²SCAN is typically 20 to 30% too narrow, by our tests."], "caution": "Some of these results are doubtful; see the notes after them.", "structure": {"origin_choice": 2, "cell": {"a": 10.017}, "sites": [["Zn", "8a", 0.125, 0.125, 0.125], ["Al", "16d", 0.5, 0.5, 0.5], ["S", "32e", 0.2593, 0.2593, 0.2593]], "relaxed_in": "r²SCAN", "starting_structure": "a measured one from the Crystallography Open Database"}, "values": {"host_band_gap_eV": 3.43, "stable_charges": [1, 0], "transition_levels": [{"charges": "+1/0", "above_valence_band_eV": 3.37, "below_conduction_band_eV": 0.06, "kind": "shallow donor"}], "formation_energy_with_fermi_level_at_valence_band_top_eV": {"+1": -2.49, "0": 0.88, "-1": 4.53}, "formation_energy_with_fermi_level_in_mid_gap_eV": -0.78, "growth_for_these_energies": {"favours_the_defect": "most", "chemical_potentials_from_elements_at_0_K_eV": {"Al": 0.0, "Zn": -0.13}, "in_equilibrium_with": ["elemental Al", "solid Al₂S₃ from the Materials Project"]}, "opposite_growth": {"chemical_potentials_from_elements_at_0_K_eV": {"Al": -3.23, "Zn": -1.96}, "in_equilibrium_with": ["elemental S", "solid ZnS from the Materials Project"], "adds_to_formation_energy_eV": 1.4}}, "ground_state": {"method": "r²SCAN", "program": "our DFT code", "energy_above_hull_meV_per_atom": 0, "magnetic_order": "none"}, "notes_on_the_results": {"notes": ["Aligned by the mean electrostatic potential, HSE06's valence-band top lies 0.43 eV below r²SCAN's, and its conduction-band bottom 0.08 eV above r²SCAN's, whose gap is 2.92 eV with the supercell's settings. Unless it is said below, a deep level stays put while those edges move, so its depth changes by that edge's shift.", "The level (+1/0) is shallow: no deeper state of its electron was found by a search that began in PBEsol, and a hydrogen-like model with a calculated band mass of 0.46 free-electron masses binds it by roughly 0.057 eV. No negative state was found to be stable in the gap (though the crossing (+1/−1) lies only 0.08 eV inside the conduction band).", "At a charge of +1, it has 4 S at 2.27 Å, where Zn had 4 S at 2.33 Å.", "At a charge of −1 it or the atoms near it can rearrange, but the best such structure that was found misses being stable by 0.22 eV where it comes nearest: it has 3 S at 2.30 Å and 1 Zn at 2.61 Å, where Zn had 4 S at 2.33 Å (of which 1 S is now 3.80 Å away), and lies 1.5 Å off the site.", "With the Fermi level less than 2.49 eV above the valence-band top its energy is below zero, so it would form until it had pushed the Fermi level back.", "Only the nearest neighbours are listed, so longer bonds may be left out. HSE06 often makes so wide a gap too narrow, by a few tenths of an eV or, in the widest, by over 2 eV, so levels may lie further from one edge or both than is given, and one just inside the true gap may be missed. The edges' error also passes into the formation energies of charged states, and of those with a shallow or localised carrier."]}, "run_times": {"this_property": ["Our DFT code, r²SCAN single point (14 atoms, 4×4×4 k-mesh): 5 s on 4 vCPUs (Intel Xeon).", "Our DFT code, HSE06 single point with band energies (14 atoms, 4×4×4 k-mesh, bands at 1 k-point): 45 s on 16 vCPUs (Intel Xeon).", "Our DFT code, r²SCAN single point with band energies (14 atoms, 4×4×4 k-mesh, bands at 4 k-points): 5 s on 4 vCPUs (Intel Xeon).", "Our DFT code, r²SCAN DFPT Γ-point phonons, permittivity and Born charges with their ground state (14 atoms, 4×4×4 k-mesh, further k-points of its own for the field's response): 23 s on 16 vCPUs (Intel Xeon).", "pydefect, finite-size charge corrections, 9 runs: 2 to 3 s each on 4 vCPUs, summing to 23 s.", "Its runs, timed or not, include those on the perfect crystal, and any on an element, but not those behind its hull of competing phases."]}}